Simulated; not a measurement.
{"formula": "C22H18Cl2N2Pd", "space_group": "P-1", "property": "band gap", "method": {"name": "HSE06, without phonons or spin–orbit coupling, but for the values that name the coupling", "program": "dft", "known_error": ""}, "notes": ["If this gap lies between the filled and the empty d levels of Pd, excitations within that shell can absorb light far below it.", "Coordinates of k are in the reciprocal axes of the conventional cell."], "values": {"band_gap_eV": 3.85, "gap_type": "direct", "valence_top_at": "zone-boundary point k = (0.5, 0, −0.5)", "conduction_bottom_at": "zone-boundary point k = (0.5, 0, −0.5)", "least_direct_gap_eV": 3.85, "band_gap_with_spin_orbit_eV": 3.79}, "structure": {"cell": {"a": 6.888, "b": 7.898, "c": 9.614, "alpha": 77.65, "beta": 88.48, "gamma": 68.79}, "sites": [["N", "2i", 0.1531, 0.7226, 0.0226], ["H", "2i", 0.0651, 0.7571, 0.8127], ["H", "2i", 0.1699, 0.4808, 0.4147], ["H", "2i", 0.1706, 0.6167, 0.6218], ["H", "2i", 0.2145, 0.4136, 0.8169], ["H", "2i", 0.2608, 0.8989, 0.5972], ["H", "2i", 0.3671, 0.8974, 0.1557], ["H", "2i", 0.3714, 0.0314, 0.3644], ["H", "2i", 0.3959, 0.196, 0.0411], ["H", "2i", 0.4215, 0.3249, 0.2518], ["Pd", "1a", 0, 0, 0], ["C", "2i", 0.144, 0.6543, 0.9074], ["C", "2i", 0.2136, 0.6018, 0.4034], ["C", "2i", 0.2134, 0.6792, 0.52], ["C", "2i", 0.2273, 0.4663, 0.91], ["C", "2i", 0.2497, 0.6064, 0.1458], ["C", "2i", 0.2618, 0.6837, 0.2701], ["C", "2i", 0.2658, 0.8361, 0.5065], ["C", "2i", 0.3262, 0.3442, 0.0358], ["C", "2i", 0.32, 0.8383, 0.2573], ["C", "2i", 0.3233, 0.9129, 0.3752], ["C", "2i", 0.3382, 0.4151, 0.1536], ["Cl", "2i", 0.2343, 0.0513, 0.8333]], "relaxed_in": "r²SCAN+rVV10", "starting_structure": "a measured one from the Crystallography Open Database"}, "ground_state": {"method": "r²SCAN+rVV10", "program": "dft", "energy_above_hull_meV_per_atom": 206, "band_gap_eV": 2.63, "magnetic_order": "none"}, "notes_on_the_results": {"notes": ["The conduction bands are as low at the zone-boundary point k = (0.5, 0, 0), to within 0.01 eV.", "The gap with spin–orbit coupling is HSE06's, less the 0.06 eV that the coupling takes from the gap in r²SCAN on this structure."]}, "run_times": {"this_property": ["HSE06 single point with band energies (45 atoms, 24 k-points, bands at 6 k-points): 19 s on 32 vCPUs (AMD EPYC).", "r²SCAN single point, 2 runs (45 atoms): 8 s (24 k-points) and 16 s (96 k-points) on 16 vCPUs (AMD EPYC).", "r²SCAN single point with band energies, 2 runs (45 atoms, 24 k-points): 23 s (bands at 106 k-points) and 26 s (bands at 67 k-points) on 16 vCPUs.", "r²SCAN+SOC single point with band energies (45 atoms, 24 k-points, with a search for the band edges over many further k-points): 24 s on 16 vCPUs (AMD EPYC).", "Together these used 36 vCPU-minutes.", "Of these, the runs added for a study of the band edges with spin–orbit coupling (methods run: r²SCAN, r²SCAN+SOC) used 26 vCPU-minutes.", "A calculation may also rest on runs that weren't added for it."]}}